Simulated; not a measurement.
{"formula": "CoRuAsO6", "space_group": "P-31c", "property": "orbital make-up of the electronic states", "method": {"name": "r²SCAN+U (U = 2.3 eV on Co), with Löwdin's projections of the states", "program": "our DFT code", "known_error": "In our tests on eleven compounds of Cr to Ni, VASP's U, which acts on other orbitals than our DFT code's, gave the d states 1 to 9 points more of the valence edge, in one made the lowest empty state another band's, and moved the d states' centre up by up to 0.4 eV and the anion's p down by up to 0.6 in the five where those were compared, while another choice of orbitals often changes a share by 10 to 60% of itself."}, "notes": ["Our DFT code projects the states on free atoms' orbitals, made orthogonal by Löwdin's method, and our own script averages over energy, so counts and shares are approximate.", "A shell's centre is the mean energy of the middle 80% of its filled states, over all its element's atoms, and its marks are the means around their 10% and 90% points. Its count includes its share of the bonds, so a formally empty shell has one too.", "What a shell has below the lowest energy that is counted, as in the 2s bands of N, O and F, is left out, so its count can be short.", "Energies are from the valence-band top, and states are counted down to −12 eV, or −17 for As 4s. A shell may have gaps between its marks, so its centre is a mean and needn't be a level. Weight in a distant band can pull a mark far out, and the centre too.", "The U lowers the filled states of the shell that it acts on and raises the empty ones, so these figures depend on its size.", "The shares of the highest filled and the lowest empty state are means over any states that are degenerate with them. Those within 0.3 eV can differ, since a flatter band nearby can outweigh that state.", "The rest of the states lies in shells that aren't named, such as most elements' outer s, or in no orbital, as between the atoms. Most metals' empty p shells aren't projected on, so their neighbours' counts and shares take in part of that weight.", "The remaining notes are on the crystal's structure and ground state.", "r²SCAN+U can choose the wrong magnetic order, or give one to a crystal that really has none."], "caution": "The crystal's structure or ground state is in some doubt; see the notes after the results.", "values": {"filled_shells": {"Co 3d": {"electrons_per_atom": 7.1, "centre_eV": -2.81, "lower_mark_eV": -5.4, "upper_mark_eV": -0.7}, "Ru 4d": {"electrons_per_atom": 5.6, "centre_eV": -4.14, "lower_mark_eV": -7.2, "upper_mark_eV": -0.6}, "As 4s": {"electrons_per_atom": 0.7, "centre_eV": -9.84, "lower_mark_eV": -10.4, "upper_mark_eV": -4.9}, "As 4p": {"electrons_per_atom": 1.1, "centre_eV": -6.36, "lower_mark_eV": -7.4, "upper_mark_eV": -3.3}, "O 2p": {"electrons_per_atom": 4.9, "centre_eV": -3.67, "lower_mark_eV": -7.0, "upper_mark_eV": -1.1}}, "shares_within_0.3_eV_of_the_valence_band_top_percent": {"O 2p": 56, "Ru 4d": 25, "Co 3d": 16, "As 4p": 1, "the rest": 2}, "shares_within_0.3_eV_of_the_conduction_band_bottom_percent": {"Ru 4d": 61, "O 2p": 32, "As 4s": 2, "Co 3d": 1, "As 4p": 1, "the rest": 3}, "shares_of_the_highest_filled_state_percent": {"O 2p": 57, "Ru 4d": 25, "Co 3d": 15, "the rest": 2}, "shares_of_the_lowest_empty_state_percent": {"Ru 4d": 64, "O 2p": 28, "As 4s": 3, "As 4p": 1, "Co 3d": 1, "the rest": 3}}, "structure": {"cell": {"a": 4.949, "c": 8.8}, "sites": [["Co", "2b", 0, 0, 0], ["Ru", "2c", "1/3", "2/3", 0.25], ["As", "2d", "2/3", "1/3", 0.25], ["O", "12i", 0.0163, 0.3642, 0.6349]], "relaxed_in": "r²SCAN+U (U = 2.3 eV on Co)", "starting_structure": "a calculated one from the Alexandria database"}, "ground_state": {"method": "r²SCAN+U", "program": "our DFT code", "energy_above_hull_meV_per_atom": 32, "magnetic_order": "antiferromagnetic", "kind_of_order_is_decided_in_this_method": false}, "notes_on_the_results": {"notes": ["The remaining notes are on the crystal's structure and ground state.", "The magnetic order is undecided, since the states that were compared may fill their orbitals differently.", "In its magnetic order, a distortion strains the crystal by up to 0.2%, which is averaged out in the structure that is given.", "The electrons with a U may settle in several states, and this is the lowest that a search found in this cell.", "The crystal has moments on Ru, which has no U, and in our tests on such compounds the gap in r²SCAN+U was typically a third of HSE06's.", "The ground state leaves out spin–orbit coupling, which is strong on Ru, and can change or remove the moments, and with them the order and any gap."]}, "run_times": {"this_property": ["Our DFT code, r²SCAN+U single point with density of states (36 atoms, 96 k-points, 539-point k-mesh for the density of states, spin-polarised): 12 min on 16 vCPUs (AMD EPYC)."]}}